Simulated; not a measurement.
{"formula": "Na2AgMgF6", "space_group": "P2_1/c", "property": "relaxed structure and formation energy", "method": {"name": "r²SCAN", "program": "dft", "known_error": "On oxides and halides in our tests, it missed measured formation enthalpies by 0.07 eV per atom and volumes by 1% on average. Its competing phases and elements may have used any of our builds. Put on one zero, their energies agreed within 0.13 meV per atom in nine of ten, but about one magnetic run in fifty ended in another state."}, "notes": ["A learned potential took the relaxation's first steps, and DFT finished it. No distortion of lower symmetry was looked for, except any that an order of spins or orbitals brings, so the crystal may be unstable against one.", "The hull is built from a list of measured and predicted phases of these elements, in the same method. Most of those were relaxed by a learned potential and then loosely by DFT, which in a few left the potential's cell as it was.", "In our tests the cohesive energies of 22 transition metals missed by 0.4 eV per atom on average, and a compound carries its elements' errors in proportion.", "A label such as F1 counts that element's sites, in the structure's order.", "The formation energy is relative to bcc Na, fcc Ag, hcp Mg and F₂ molecules.", "Our list of phases has no other structure of this formula, so none was compared.", "Its gap is called direct or indirect in the zone of the magnetic cell, which is twice as large as the crystal's primitive cell and folds its bands.", "r²SCAN can choose the wrong magnetic order, or give one to a crystal that really has none."], "caution": "Some of these results are doubtful; see the notes after them.", "values": {"formation_energy_eV_per_atom": -2.722, "energy_above_hull_meV_per_atom": 30, "cohesive_energy_eV_per_atom": 3.92, "band_gap_eV": 1.32, "gap_is_direct": true, "least_direct_gap_eV": 1.32, "density_g_per_cm3": 3.89, "volume_Å3_per_atom": 12.48, "magnetic_order": "antiferromagnetic", "kind_of_order_is_decided_in_this_method": true, "net_moment_μB_per_formula_unit": 0.0, "dimensions_of_bonding": 3, "is_polar": false, "nearest_neighbours_Å": {"Mg–F": 1.95, "Ag–F": 2.08, "Na–F": 2.22}, "neighbours": {"Na": "7 F at 2.22 to 2.89 Å [1 more F at 3.15 Å]", "Ag": "6 F (2 at 2.08, 2 at 2.14 and 2 at 2.52 Å) [AgF₆ octahedron, uneven bonds, angles 80 to 100°]", "Mg": "6 F (2 at 1.95, 2 at 1.99 and 2 at 2.03 Å) [MgF₆ octahedron, angles 87 to 93°]", "F1": "1 Mg at 1.99 Å, 1 Ag at 2.08 Å and 3 Na (1 at 2.31, 1 at 2.61 and 1 at 2.89 Å)", "F2": "1 Mg at 2.03 Å, 1 Ag at 2.14 Å and 2 Na at 2.29 and 2.43 Å", "F3": "1 Mg at 1.95 Å, 2 Na at 2.22 and 2.27 Å and 1 Ag at 2.52 Å"}, "shortest_distances_of_other_pairs_Å": {"Na–Ag": 3.2, "Na–Mg": 3.27, "Na–Na": 3.72, "Ag–Mg": 3.86}, "lowest_mixture_of_other_formulas": [{"formula": "NaMgF3", "space_group": "Pnma", "share_of_atoms": 0.5, "formation_energy_eV_per_atom": -3.513, "structure_is_from": "the Materials Project"}, {"formula": "Na2AgF4", "space_group": "P2_1/c", "share_of_atoms": 0.35, "formation_energy_eV_per_atom": -2.275, "structure_is_from": "the Materials Project"}, {"formula": "AgF2", "space_group": "Pbca", "share_of_atoms": 0.15, "formation_energy_eV_per_atom": -1.328, "structure_is_from": "the Materials Project"}], "energy_above_that_mixture_meV_per_atom": 30}, "structure": {"cell": {"a": 5.32, "b": 5.599, "c": 9.914, "beta": 122.31}, "sites": [["Na", "4e", 0.2239, 0.0607, 0.7441], ["Ag", "2a", 0, 0, 0], ["Mg", "2d", 0.5, 0, 0.5], ["F", "4e", 0.1409, 0.1935, 0.4406], ["F", "4e", 0.2304, 0.7102, 0.4191], ["F", "4e", 0.4128, 0.0645, 0.2861]], "relaxed_in": "r²SCAN", "before_relaxation": {"source": "a calculated one from the Alexandria database", "space_group": "P2_1/c", "cell": {"a": 5.417, "b": 5.672, "c": 10.182, "beta": 121.75}, "sites": [["Na", "4e", 0.2259, 0.0583, 0.7432], ["Ag", "2a", 0, 0, 0], ["Mg", "2d", 0.5, 0, 0.5], ["F", "4e", 0.1419, 0.194, 0.4411], ["F", "4e", 0.2274, 0.7103, 0.4182], ["F", "4e", 0.4161, 0.0648, 0.2907]]}}, "notes_on_the_results": {"notes": ["Through its 7 F, Na shares a face with 1 Ag, edges with 3 Na, 1 Ag and 3 Mg, and corners with 4 Na, 2 Ag and 1 Mg. Through its 6 F, Ag shares faces with 2 Na, edges with 2 Na, and corners with 4 Na and 6 Mg. Through its 6 F, Mg shares edges with 6 Na, and corners with 2 Na and 6 Ag.", "Without a U, the gap in r²SCAN of a compound with moments on an open d shell can be several times too narrow."]}, "run_times": {"relaxation_and_ground_state": ["The learned potential PET-MAD, first guess at the structure, which DFT may not use (20 atoms): 17 s on 4 vCPUs (AMD EPYC).", "r²SCAN single point, 6 runs (20 atoms): from 12 s (36 k-points, light settings) to 24 s (48 k-points, spin-polarised, light settings) on 4 vCPUs (Intel Xeon), summing to 1.9 min.", "r²SCAN single point, 11 runs (spin-polarised): from 9 s (20 atoms, 36 k-points, light settings) to 54 s (40 atoms, 96 k-points) on 16 vCPUs (Intel Xeon), summing to 4.1 min.", "r²SCAN relaxation (20 atoms, 36 k-points, spin-polarised, 8 steps): 18 s on 16 vCPUs (Intel Xeon).", "r²SCAN single point with band energies, 2 runs (40 atoms, 96 k-points, spin-polarised): 2.5 min (bands at 59 k-points) and 2.6 min (bands at 75 k-points) on 16 vCPUs (Intel Xeon).", "Together these used 2.7 vCPU-hours."]}}